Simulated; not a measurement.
{"property": "adsorption energy", "adsorbate": "SiHMe3", "adsorbate_name": "trimethylsilane", "adsorbate_formula": "C3H10Si", "surface": "Ir(111), with a quarter layer of O in fcc hollows (2×2)", "series": ["Adsorption of trimethylsilyl compounds, Me3SiX, on Ir(111), with a quarter layer of O in fcc hollows (2×2), changing the group X", "Adsorption of the methylsilanes on Ir(111), with a quarter layer of O in fcc hollows (2×2), changing the number of methyl groups", "Adsorption of SiHMe3 on metals with adsorbed O, changing the metal, with its usual cover of O"], "definition": "The energy of the slab with one adsorbate, less those of the relaxed clean slab and the free adsorbate, so that a negative one means binding. It has no zero-point, thermal or spin–orbit term.", "method": "Plane-wave PAW DFT, with a dipole correction and Gaussian smearing of 0.2 eV, extrapolated to none. r²SCAN+rVV10 relaxed the slabs at a cutoff of 570 eV with a shifted 2×2 mesh, and their energies are single points with a shifted 3×3 mesh. rev-vdW-DF2 and vdW-DF2 each relaxed the lowest structure and its references again, with no search of its own (so a looser form may be lower in it) and with the slab scaled to its own lattice, at 510 eV (570 for vdW-DF2). The free adsorbate is in a box, at Γ with 0.01 eV of smearing, relaxed from a conformer that the learned potential OrbMol chose. The DFT code's cutoffs are the middle of a smooth edge, and its single points have its search for lower electronic states. The slab's runs have no spin.", "slab": "The slab was cut from the bulk crystal, with 4 atomic layers. The lowest 2 are held at the bulk's places. Its cell has 64 Ir and 4 O, and one adsorbate on one side, which is 0.98 per nm².", "search": "The learned potential PET-MAD with D3 and another learned potential proposed poses from 240 starts and 48 further moves. DFT took a few steps in 13 trials, and went on to relax 8. The search was for the whole molecule, and didn't look for its reactions, whose products may lie much lower. Whichever whole structure was lowest was relaxed further, with a tolerance of 0.005 eV/Å, and 2 that then reacted were dropped, with any similar ones. Starts were put in contact, so a barrier may lie between the gas and a structure here.", "known_errors": "This sort of face wasn't checked against measurements. On others r²SCAN+rVV10 mostly bound small adsorbates too strongly, with mean errors of 23% for atoms, radicals and CO on bare metals, 31% for other molecules there and 41% on bare conducting compounds. Against the RPA on its own structures, on Cu, Ru, Mo and TiN, r²SCAN+rVV10 bound molecules more strongly by 0.42 eV on average (44%, in 38 cases), and atoms and radicals by 0.45 eV (12%, in 17). rev-vdW-DF2 did so by 21% and 13%. In 70 random cases, two searches that were at least as thorough as this one differed by over 0.05 eV in five (by up to 1.2 eV, or about 50%), and in a sixth only one of them found a minimum with the molecule whole. So a lower structure is missed in a few per cent or more. In 25 cases, 1.3 to 2 times the area moved the energy by 0.02 eV on average (1%), and 0.19 at most. On ten metallic faces two more held layers moved CO's and O's energies by 0.06 eV on average (2%), and by 0.13 at most. ", "adsorption_energy_eV": {"r²SCAN+rVV10": -0.71, "rev-vdW-DF2": -0.54, "vdW-DF2": -0.45}, "agreement": "The 3 functionals agree on the sign. They span 0.26 eV, or 37% of r²SCAN+rVV10's value.", "lower_product_from_another_start": {"about": "So in r²SCAN+rVV10 the whole adsorbate is at best metastable. The barrier to this wasn't calculated and may be high, and other products may lie lower.", "binding": "It is split into C3H9Si (bonded to the surface's O) and H (bonded to the surface's O). Within the adsorbate 1 Si–H bond opened. Within the slab 2 Ir–O bonds opened.", "energy_from_the_same_zero_eV": {"r²SCAN+rVV10": -2.49, "rev-vdW-DF2": -2.22, "vdW-DF2": -1.85}}, "in_r²SCAN+rVV10": {"geometry": {"about": "A bond here is a distance within 0.4 Å of the sum of two covalent radii, or 0.3 Å with H.", "binding": "1 of its H is bonded to 1 Ir of the surface.", "bonds_to_the_surface": {"adsorbate H (which had bonds to 1 C) to surface Ir": {"ang": [1.96], "bond_index_ICOBI": [0.08]}}, "height_of_its_lowest_C_over_the_outermost_O_ang": 1.49, "its_most_changed_bonds_free_and_adsorbed_ang": {"C–H": [[1.093, 1.132], [1.092, 1.088], [1.092, 1.088], [1.092, 1.092]], "Si–C": [[1.87, 1.898], [1.87, 1.863], [1.87, 1.863]]}, "largest_move_in_the_slab_but_for_H_ang": {"Ir": 0.06}, "shortest_distance_to_its_periodic_images_ang": 5.96}, "parts_of_the_energy_eV": {"straining_the_slab": 0.04, "straining_the_adsorbate": 0.13, "between_its_periodic_images_without_the_slab": 0.0, "joining_the_two_in_those_shapes": -0.88}, "rVV10's_term_within_the_whole_eV": -0.45, "bader_charges_e": {"net_on_the_adsorbate's_atoms": 0.14, "at_its_closest_bonds_before_and_after": {"adsorbate H (which had bonds to 1 C)": [0.0, -0.03], "surface Ir": [-0.06, -0.01]}}, "dipole_of_the_free_adsorbate_debye": 0.62, "work_function_clean_and_covered_eV": [5.76, 5.21], "d_band_centre_of_the_clean_site_from_the_fermi_level_eV": {"Ir": -2.27}, "structure": {"about": "In Å, from the slab's nearest atom, with z along the outward normal.", "cell_ang": [[10.844, 0.0, 0.0], [-5.422, 9.391, 0.0], [0.0, 0.0, 29.0]], "adsorbate": ["Si 0.00 -1.07 4.17", "H 0.01 -0.22 5.39", "C 0.00 0.15 2.71", "H -0.89 0.77 2.70", "H -0.01 -0.60 1.86", "H 0.90 0.75 2.69", "C -1.56 -2.09 4.11", "H -2.45 -1.46 4.07", "H -1.64 -2.73 4.99", "H -1.56 -2.73 3.22", "C 1.55 -2.11 4.10", "H 1.62 -2.75 4.98", "H 1.55 -2.74 3.21", "H 2.44 -1.48 4.07"], "nearest_atoms_of_the_slab": ["Ir 0.00 0.00 0.00", "O 2.71 1.56 1.22", "O -2.71 1.56 1.22", "O 0.00 -3.13 1.21", "Ir -1.43 -2.32 0.01", "Ir 1.42 -2.33 0.00", "Ir 1.30 2.39 0.01", "Ir -1.30 2.39 0.01", "Ir -2.72 -0.07 0.01", "Ir 2.72 -0.07 0.01"]}}, "as_the_other_functionals_relaxed_it": {"rev-vdW-DF2": {"lattice_longer_by_percent": 0.6, "binding": "Its H is near enough to the surface's Ir for a long or partial bond.", "distance_from_its_H_to_Ir_ang": 2.04}, "vdW-DF2": {"lattice_longer_by_percent": 4.0, "binding": "Its H is near enough to the surface's Ir for a long or partial bond.", "distance_from_its_H_to_Ir_ang": 2.41}}, "orbital_levels_from_the_vacuum_eV": {"about": "An empty level within 1.2 eV of the vacuum is left out.", "r²SCAN+rVV10": {"free_adsorbate": {"highest_filled": -7.49}}}, "runs_below": "They are those on the slab with its adsorbate, and any that ran out of memory. The references' had like inputs, and are left out with their warnings. The first steps were stopped after six on purpose, which the DFT code can call a failure.", "run_times": ["relaxations with a learned potential, and not DFT (82 atoms): 21 s on one shared H100.", "search for poses with the learned potential PET-MAD-S 1.6.0 and D3 (82 atoms): 1,439 s on 16 vCPUs (AMD EPYC).", "r²SCAN+rVV10 first steps from several poses in the DFT code, 4 runs (82 atoms): 962 to 2,130 s each on 8 vCPUs (Intel Xeon).", "r²SCAN+rVV10 relaxation, 10 runs (82 atoms): 81 to 1,510 s each on 8 vCPUs (AMD EPYC, AMD EPYC 9755, Intel Xeon).", "r²SCAN+rVV10 single point, 6 runs (82 atoms): 497 to 1,818 s each on 8 vCPUs (AMD EPYC, AMD EPYC 9755, Intel Xeon).", "rev-vdW-DF2 relaxation, 2 runs (82 atoms): 226 to 586 s each on 8 vCPUs (AMD EPYC 9755, Intel Xeon).", "rev-vdW-DF2 single point, 2 runs (82 atoms): 189 to 293 s each on 8 vCPUs (AMD EPYC 9755, Intel Xeon).", "vdW-DF2 relaxation, 2 runs (82 atoms): 1,142 to 1,419 s each on 8 vCPUs (AMD EPYC 9755, Intel Xeon).", "vdW-DF2 single point, 2 runs (82 atoms): 89 to 182 s each on 16 vCPUs (AMD EPYC, AMD EPYC 9755)."]}